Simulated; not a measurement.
{"formula": "FrAuSe2", "space_group": "P4/mbm", "property": "refractive index and optical absorption", "method": {"name": "r²SCAN+rVV10 by independent particles, moved to HSE06's gap, without excitons, local fields, phonons or spin–orbit coupling", "program": "dft", "known_error": "In our tests on 54 crystals with direct gaps over 1.2 eV, it missed the refractive index measured below the gap by 3% on average, while Abbe numbers were about a quarter too high, and absorption near the edge was often only half the measured."}, "notes": ["If p, d or f levels of Au form a band edge, spin–orbit coupling mixes them, which can brighten a weak or forbidden transition, though not one that parity forbids.", "The onsets share the error of HSE06's gap. In our tests on 150 semiconductors to which it gave 1 to 4 eV, HSE06 missed the measured gap by 0.3 eV on average, and was up to about 1 eV too narrow in ionic ones.", "Coordinates of k are in the reciprocal axes of the conventional cell.", "The remaining notes are on the crystal's structure and ground state.", "Nearly all the compounds of Fr from which the hull is built are copies of like elements' compounds, so a missing competing phase is likelier than usual."], "caution": "Some of these results are doubtful; see the notes after them.", "structure": {"cell": {"a": 8.35, "c": 3.773}, "sites": [["Fr", "2a", 0, 0, 0], ["Au", "2d", 0, 0.5, 0], ["Se", "4h", 0.1381, 0.6381, 0.5]], "relaxed_in": "r²SCAN+rVV10", "starting_structure": "a guess, made by putting other elements into another crystal's structure, with its cell estimated from like compounds, by learned potentials and a fit to DFT's volumes"}, "values": {"refractive_index_at_long_wavelengths": 2.62, "electronic_permittivity": 6.87, "refractive_index_at_589_nm": 3.22, "refractive_index_at_589_nm_by_polarisation": {"across c": 2.63, "along c": 4.16}, "birefringence_at_long_wavelengths": 0.806, "birefringence_at_589_nm": 1.526, "abbe_number": null, "onset_of_direct_absorption_at_1_per_μm_eV": 2.08, "onset_above_band_gap_eV": 0.49, "onset_of_direct_absorption_at_10_per_μm_eV": 2.5, "direct_absorption_at_589_nm_per_μm": 1.2, "efficiency_of_an_ideal_solar_cell_0.5_μm_thick_by_direct_absorption_percent": 15.0}, "ground_state": {"method": "r²SCAN+rVV10", "program": "dft", "energy_above_hull_meV_per_atom": 0, "magnetic_order": "none"}, "notes_on_the_results": {"notes": ["Every transition is moved up by 0.64 eV, which makes the least direct gap 2.00 eV, as in HSE06. The band gap in HSE06 is 1.59 eV, and without phonons nothing is absorbed between the two.", "The transition across r²SCAN+rVV10's least direct gap, at a point near k = (0.5, 0.5, 0.2), is weak: its Kane energy 2|p|²/m is 0.09 eV, as a mean over polarisations (0.14 across c and 0.00 along c). Several states lie at each end, and the Kane energy is summed over those at one end. The first transition at that point whose mean Kane energy is 1 eV or more lies 0.48 eV higher.", "The polarisations' onsets lie close together: their spread, from where one reaches 1 per μm to where all do, is 0.06 eV.", "Up to 9 eV, the mean ε₂, smoothed by 0.1 eV, has peaks of 16 at 2.8 eV, 4.8 at 5.3 eV and 7.1 at 6.6 eV.", "Light of 589 nm lies above the direct gap, so the index there is the real part of a complex one, which we haven't tested and which can change fast with the wavelength. The mean index rises by 1.2531 from 656 to 486 nm, for an Abbe number of 1.8, which doesn't count, since the crystal absorbs at or near those wavelengths.", "Sunlight (AM1.5G) offers 25.9 mA/cm² above the band gap of 1.59 eV, of which a film 500 nm thick on a mirror, with no reflection at its front, absorbs 12.8 by direct transitions. With only the radiative loss of a perfect absorber with that gap, a film's efficiency would be 15.0%. With so indirect a gap a real film also absorbs with a phonon's help, as silicon does, and could be far more efficient.", "The remaining notes are on the crystal's structure and ground state.", "At its size, the gap in r²SCAN+rVV10 is typically 20 to 40% too narrow, by our tests, and can be under half the real one."]}, "run_times": {"this_property": ["HSE06 single point with band energies (8 atoms, 64 k-points, bands at 2 k-points): 25 s on 32 vCPUs (Intel Xeon).", "r²SCAN+rVV10 single point with independent-particle optics, 2 runs (8 atoms, 126 k-points): 51 s (1 k-point for the optics, 14 empty bands) and 11 min (46 empty bands, k·p interpolation between the k-points) on 4 vCPUs (Intel Xeon).", "Together these used 63 vCPU-minutes."]}}